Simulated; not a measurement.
{"formula": "Zr3I2Br4", "space_group": "P3m1", "property": "Bader charges", "method": {"name": "r²SCAN+rVV10, with Bader's analysis of the density", "program": "our DFT code", "known_error": "In our tests on over 100 crystals, our DFT code's and VASP's mean charges of an element differed by 0.01 e in the median, and by about 0.3 e at most, in perchlorates, where our DFT code's match a calculation with all the electrons."}, "notes": ["Sites are numbered by element in the order of the structure's list, and are given only where an element's atoms differ by 0.05 e or more.", "A Bader charge is not an oxidation state: in a salt it's usually smaller, and in an alloy it also counts how the atoms share the space.", "Our own script averages the atoms' charges, and gives any maximum of the density on a bond between two like atoms of a non-metal or metalloid to those atoms.", "The values leave out spin–orbit coupling."], "caution": "The crystal's structure or ground state is in some doubt; see the notes after the results.", "values": {"mean_charges_e": {"Zr": 1.34, "I": -0.61, "Br": -0.7}, "charges_of_unlike_sites_e": {"Zr1": 1.24, "Zr2": 1.39, "Zr3": 1.38}, "mean_basin_volumes_Å3": {"Zr": 17.3, "I": 36.1, "Br": 30.7}}, "structure": {"cell": {"a": 3.628, "c": 21.727}, "sites": [["Zr", "1a", 0, 0, 0], ["Zr", "1a", 0, 0, 0.3557], ["Zr", "1b", "1/3", "2/3", 0.6688], ["I", "1b", "1/3", "2/3", 0.0926], ["I", "1b", "1/3", "2/3", 0.9074], ["Br", "1a", 0, 0, 0.5863], ["Br", "1a", 0, 0, 0.7514], ["Br", "1b", "1/3", "2/3", 0.2732], ["Br", "1b", "1/3", "2/3", 0.4382]], "relaxed_in": "r²SCAN+rVV10", "starting_structure": "a calculated one from the Alexandria database"}, "ground_state": {"method": "r²SCAN+rVV10", "program": "our DFT code", "energy_above_hull_meV_per_atom": 41, "magnetic_order": "none"}, "notes_on_the_results": {"notes": ["The remaining notes are on the crystal's structure and ground state.", "At its size, the gap in r²SCAN+rVV10 is typically 20 to 40% too narrow, by our tests, and can be under half the real one."]}, "run_times": {"this_property": ["Our DFT code, r²SCAN+rVV10 single point with Bader charges (9 atoms, 200 k-points): 48 s on 4 vCPUs (Intel Xeon)."]}}